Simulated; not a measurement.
{"formula": "HfP2Se6", "space_group": "R3", "property": "lattice thermal conductivity", "of": {"temperature_K": 600}, "method": {"name": "the phonons' Boltzmann equation with three-phonon, four-phonon and isotope scattering, and wave-like tunnelling between branches, on forces from r²SCAN+rVV10", "program": "The DFT code, phono3py 4.13 and FourPhonon 1.3, with our own scripts for the force constants", "known_error": "In our test of r²SCAN+rVV10 near 300 K on 14 crystals of layers or chains, and none of molecules, it was typically a factor of 1.4 from the measured value, and mostly too high."}, "notes": ["The crystal is taken as perfectly ordered, and any mixing of its elements on one kind of site, as in a solid solution, would usually lower the conductivity, and greatly if their masses differ widely.", "The conductivity is a mean over directions, for the perfect lattice as it is at 0 K, whether or not that survives to this temperature.", "The force constants were fitted to the forces in 158 randomly displaced supercells, with Born charges found by perturbation theory with r²SCAN.", "Across weak bonds the value is the least sure: in three layered crystals, other random supercells moved it by 11 to 24%, and the ratio of the best direction to the worst by up to 37%.", "The strongest bonds set the cubic forces' share, which says little of a loosely held atom.", "The carriers' medians are weighted by the heat that each mode carries, and that of the free path needn't be the product of the other two. These medians follow whichever modes still carry the heat, so more scattering can raise them.", "The carriers' speed along a direction is only its part that way, and the figures that name no direction are of the mean.", "Branches are counted from the lowest at each wavevector.", "The phonons' mesh has 1,089 wavevectors, and a listed mode's share of the heat is that of all its equivalent wavevectors together. The modes nearest Γ also stand for the longer waves that the mesh misses, so their shares, and those of the lowest frequencies, depend on the mesh.", "Tunnelling between branches is in the conductivity, and is left out of the shares of the heat and of the medians.", "An element's sites are numbered in the order in which the structure lists them.", "Wavevectors q are in the reciprocal axes of the conventional cell.", "The values leave out spin–orbit coupling.", "The remaining notes are on the crystal's structure and ground state.", "The gap in r²SCAN+rVV10 is typically 20 to 30% too narrow, by our tests."], "structure": {"cell": {"a": 6.446, "c": 20.14}, "sites": [["Hf", "3a", 0, 0, 0], ["P", "3a", 0, 0, 0.2774], ["P", "3a", 0, 0, 0.3871], ["Se", "9b", 0.0059, 0.3609, 0.7517], ["Se", "9b", 0.0091, 0.6427, 0.5801]], "relaxed_in": "r²SCAN+rVV10", "starting_structure": "a calculated one from the Open Quantum Materials Database"}, "values": {"conductivity_W_per_m_K": 1.3, "conductivity_by_axis_W_per_m_K": {"a": 1.7, "b": 1.7, "c": 0.47}, "isotopically_pure_conductivity_W_per_m_K": 1.3, "conductivity_in_100_nm_grains_W_per_m_K": 0.95, "conductivity_by_axis_within_one_100_nm_grain_W_per_m_K": {"a": 1.2, "b": 1.2, "c": 0.33}, "frequency_below_which_heat_is_carried_in_100_nm_grains_cm-1": {"50%": 34, "90%": 73}, "percent_of_heat_by_the_lowest_three_branches_in_100_nm_grains": 88, "lattice_thermal_diffusivity_mm2_per_s": 0.84, "isochoric_heat_capacity_MJ_per_m3_K": 1.5, "heat_carriers": {"median_free_path_nm": 22, "median_speed_km_per_s": 1.8, "median_lifetime_ps": 12, "percent_of_heat_capacity_that_carries_half_the_heat": 0.93}, "heat_carriers_along_the_best_direction": {"median_speed_km_per_s": 1.5, "median_lifetime_ps": 11, "percent_of_heat_capacity_that_carries_half_the_heat": 0.66}, "heat_carriers_along_the_worst_direction": {"median_speed_km_per_s": 1.2, "median_lifetime_ps": 23, "percent_of_heat_capacity_that_carries_half_the_heat": 0.14}, "frequency_below_which_heat_is_carried_cm-1": {"50%": 29, "90%": 56}, "percent_of_heat_by_frequency_cm-1": {"0 to 20": 28, "20 to 40": 44, "40 to 60": 19, "60 to 80": 2, "80 to 100": 2, "100 to 120": 2, "over 120": 3}, "percent_of_heat_by_branch": {"1": 21, "2": 34, "3": 36, "4": 0, "5": 1, "6": 1, "7 to 27": 7}, "modes_that_carry_the_most_heat": [{"branch": 3, "at": "q = (1/11, 0, 0)", "equivalent_wavevectors": 6, "frequency_cm-1": 18, "speed_km_per_s": 3.3, "lifetime_ps": 40, "percent_of_heat": 6.3}, {"branch": 2, "at": "q = (1/11, 0, 0)", "equivalent_wavevectors": 6, "frequency_cm-1": 11, "speed_km_per_s": 2.0, "lifetime_ps": 82, "percent_of_heat": 4.5}, {"branch": 3, "at": "q = (1/11, 0, 1/3)", "equivalent_wavevectors": 6, "frequency_cm-1": 20, "speed_km_per_s": 3.0, "lifetime_ps": 27, "percent_of_heat": 3.2}, {"branch": 3, "at": "q = (0, 1/11, 1/3)", "equivalent_wavevectors": 6, "frequency_cm-1": 20, "speed_km_per_s": 3.0, "lifetime_ps": 25, "percent_of_heat": 3.0}, {"branch": 2, "at": "q = (0, 1/11, 1/3)", "equivalent_wavevectors": 6, "frequency_cm-1": 14, "speed_km_per_s": 1.8, "lifetime_ps": 48, "percent_of_heat": 2.1}, {"branch": 2, "at": "q = (1/11, 0, 1/3)", "equivalent_wavevectors": 6, "frequency_cm-1": 14, "speed_km_per_s": 1.8, "lifetime_ps": 46, "percent_of_heat": 1.9}, {"branch": 1, "at": "q = (0, 1/11, 1/3)", "equivalent_wavevectors": 6, "frequency_cm-1": 13, "speed_km_per_s": 1.7, "lifetime_ps": 42, "percent_of_heat": 1.6}, {"branch": 3, "at": "q = (1/11, 1/11, 0)", "equivalent_wavevectors": 6, "frequency_cm-1": 31, "speed_km_per_s": 2.9, "lifetime_ps": 16, "percent_of_heat": 1.5}], "heat_capacity_weighted_anharmonic_linewidth_percent_of_frequency": 2.8, "that_linewidth_without_four_phonon_scattering_percent": 1.6, "cubic_forces_at_classical_thermal_displacements_percent_of_harmonic": 24, "four_phonon_percent_of_heat_carrying_phonons_scattering": 13, "tunnelling_percent_of_conductivity": 7}, "ground_state": {"method": "r²SCAN+rVV10", "program": "dft", "energy_above_hull_meV_per_atom": 0, "magnetic_order": "none"}, "notes_on_the_results": {"notes": ["The conductivity would be 30% higher without four-phonon scattering, and 2% lower in the relaxation-time approximation. The rise without four-phonon scattering is more than those collisions' share suggests, partly since it rests on modes with little other scattering, which are sampled coarsely.", "Our own correction for the longest sound waves, which phono3py's mesh samples poorly, gives 11% of the conductivity.", "The grains' walls are taken to scatter every phonon. The conductivity in grains includes 0.08 W/(m K) of tunnelling, which was calculated again with the walls' scattering added to the modes' widths. The values by axis within one grain include tunnelling.", "Tunnelling isn't calculated again for the mean values without four-phonon scattering and with one isotope of each element, but is held at 0.08 W/(m K).", "By the fitted force constants, the lowest optical mode at Γ is 64 cm⁻¹, with 83% of its kinetic energy on Se (45% on Se2 and 37% on Se1) and 16% on Hf; and the lowest mode of the waves that double the cell, at q = (0, 0, 3/2), is 21 cm⁻¹, moving the atoms mostly perpendicular to c, with 64% of its kinetic energy on Se (33% on Se2 and 31% on Se1) and 27% on Hf. Under 40 cm⁻¹ the fit can be off by tens of cm⁻¹, and can hide a weak instability. A mode can be low because its atoms are heavy, so these shares needn't show which atom is held most loosely.", "A separate calculation of its harmonic spectrum, by frozen waves, found no imaginary mode at its own wavevectors."]}, "run_times": {"this_property": ["Drawing of randomly displaced supercells: 1 s on 4 vCPUs (AMD EPYC).", "r²SCAN+rVV10 single point, 156 runs: from 9 s (27 atoms, 12 k-points) to 26 s (45 atoms, 12 k-points) on 16 vCPUs (AMD EPYC), summing to 36 min.", "r²SCAN+rVV10 single point, 6 runs (27 atoms, 9 k-points): 23 to 26 s each on 4 vCPUs (AMD EPYC), summing to 2.5 min.", "r²SCAN DFPT permittivity and Born charges with their ground state (9 atoms, 81 k-points, further k-points of its own for the field's response): 28 s on 16 vCPUs (AMD EPYC).", "phono3py and FourPhonon, phonon Boltzmann transport with three-phonon scattering and randomly sampled four-phonon processes, after a fit of force constants to given forces (9 atoms, 1,089 three-phonon q-points): 3.4 min on 16 vCPUs (AMD EPYC).", "Together these used 11 vCPU-hours."]}}